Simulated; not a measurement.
{"material": "amorphous Hf₂Si₂O₅N₂", "defect": "interstitial C", "method": "These results are calculated by density functional theory, in the hybrid HSE06 unless a key names another functional. The film is modelled by 6 periodic cells, with no surface, which were chosen from 12 for a low energy, a wide gap and few dangling bonds. First the learned potential PET-MAD-S 1.6 quenched them from the melt at about 70 K/ps, with springs to keep hot anions from pairing. r²SCAN then aged each by keeping whichever of over 100 local disturbances lowered it, and r²SCAN+rVV10 relaxed it to zero stress. Plain r²SCAN then relaxed its atoms once more. Each site is a random hollow of a cell. The film only relaxes about the defect, and isn't melted or annealed with it, so an impurity that was there during growth may be bonded otherwise. The search can move the defect by a bond or more, and to another place at each charge. Our plane-wave PAW DFT code relaxed each charge at fixed volume and spin, first in r²SCAN (500 eV) from distorted starts and from the neighbouring charges' structures, and then in HSE06 (450 eV) from the best of those, at Γ. Spin–orbit coupling and zero-point motion are left out. Charged cells have Kumagai and Oba's correction, and vertical levels that of Gake et al., both in our own code, with the film's dielectric constants from perturbation theory in r²SCAN, at Γ in one to three of its cells.", "known_error": "In our tests, mostly on vacancies, H and main-group guests in oxides and nitrides, a site's thermodynamic level in HSE06 moved by 0.05 eV in VASP at the same structures (root mean square), by 0.2 in a cell four times as large, and by 0.2 with 60% more starts, which moved a mean of six sites by 0.1. Most hardly moved, and a few by 1 eV or more. Those starts moved HSE06's vertical levels by 0.4 eV, and formation energies in both HSE06 and r²SCAN by 0.2, apart from two sites in Si₃N₄. Where we compared them, HSE06's gaps of such cells lay from about 1.5 eV under measured ones (SiO₂ and AlN) to about 1 over (Nb₂O₅), so whether a level near an edge is in a real film's gap isn't settled.", "check_against_measurements": "We found no measured level of an identified defect in an amorphous nitride. In HSE06, eleven vertical levels in amorphous oxides were 0.9 eV from measured absorption, photoemission and detrapping energies (root mean square), which misses our bar of 0.6, though an absorption also has the attraction that these leave out. The error in a change was 1.2 eV, against 2.1 for predicting none. HSE06's thermodynamic levels in two silicate glasses failed against redox potentials in melts: under 80% of pairs were in order, and changes were worse than predicting none. A melt compensates each charge and these cells don't, and the errors follow the defect's charge, by about 1 eV for each unit.", "definitions": "A level is the Fermi level at which two relaxed charges are equal in energy, whatever barrier lies between them. A vertical level keeps the atoms of its first charge, and has no attraction between electron and hole. Each method's edges are its own highest filled and lowest empty levels of the same cell with nothing added. They can be tail states, and they and the film's own traps can lie on the miscoordinated atoms that a fast quench leaves. U is the level at which a charge gains an electron less that at which it loses one. It is given only at sites where every carrier is on or beside the defect, and the spin on the C changes in both steps with no bond between anions made or broken, so its mean needn't be the difference of the mean levels. A carrier counts as spread if under about half of it lies in a sphere of 15 atoms' volume. So small a cell can't hold a shallow, hydrogen-like state. A state with no unpaired electron is spin-restricted. Each method has its own state of each charge, which is the lowest that it found, except that one with a spread carrier has to be 0.7 eV lower to count, and one with a carrier trapped elsewhere 0.5 eV. Charges that weren't tried can be lower, as the film itself can trap further carriers. A bond is any contact within 0.45 Å of the covalent radii's sum that no third atom bridges at over 80°. Formation energies have the Fermi level at the method's own valence edge, and exchange atoms with graphite. They leave out what the glass itself gained, where undoing the defect shows a gain. If the C held all the change, its formal valence would be the charge. An atom's spin or share is that in its Voronoi cell.", "charges_tried": ["+3", "+2", "+1", "0", "−1", "−2", "−3"], "charges_left_out_as_too_large_for_the_cell": ["+4", "−4"], "site": "1 of 6", "place_angstrom": [2.8, 0.1, 7.69], "the_host_cells_atoms_by_number_of_bonds_in_r2scan": {"Hf": {"5": 2, "6": 12, "7": 4, "8": 2}, "N": {"3": 13, "4": 7}, "O": {"2": 14, "3": 32, "4": 4}, "Si": {"4": 19, "5": 1}}, "structure_before_relaxing_made_from_the_r2scan_host": {"lattice_angstrom": [[10.863, -0.011, -0.057], [-0.015, 11.334, -0.1], [-0.055, -0.101, 10.907]], "positions_angstrom": {"Hf1": [5.56, 5.99, 1.09], "Hf2": [10.49, 3.2, 0.88], "Hf3": [9.52, 10.22, 4.13], "Hf4": [1.74, 9.05, 3.22], "Hf5": [0.62, 1.36, 3.34], "Hf6": [0.44, 8.53, 8.6], "Hf7": [5.23, 2.88, 7.37], "Hf8": [8.93, 10.75, 7.78], "Hf9": [5.59, 2.89, 0.11], "Hf10": [8.07, 7.49, 9.51], "Hf11": [2.62, 6.98, -0.05], "Hf12": [9.38, 11.02, 0.49], "Hf13": [0.85, 6.94, 5.87], "Hf14": [4.26, 0.03, 8.98], "Hf15": [10.67, 5.39, 9.51], "Hf16": [6.47, 11.1, 5.69], "Hf17": [3.27, 2.99, 2.27], "Hf18": [4.59, 8.29, 8.82], "Hf19": [2.56, 3.46, 9.36], "Hf20": [7.2, 9.18, 2.26], "N21": [7.0, 2.75, 9.11], "N22": [5.1, 4.14, 2.03], "N23": [2.23, 5.58, 9.17], "N24": [4.67, 9.85, 10.13], "N25": [9.68, 6.85, 2.06], "N26": [2.04, 5.26, 6.29], "N27": [10.22, 7.36, 10.27], "N28": [6.91, 11.38, 7.78], "N29": [9.02, 3.53, 5.25], "N30": [5.99, 0.71, 10.44], "N31": [1.25, 2.93, 7.61], "N32": [9.37, 4.76, 0.18], "N33": [6.93, 4.03, 6.92], "N34": [4.03, 9.88, 7.51], "N35": [10.29, 5.86, 4.64], "N36": [5.71, 10.43, 1.79], "N37": [9.92, 0.91, 4.51], "N38": [3.99, 7.01, 7.16], "N39": [10.77, 8.49, 4.27], "N40": [1.44, 8.73, 6.78], "O41": [5.97, 8.06, 5.44], "O42": [4.52, 6.98, 10.51], "O43": [7.49, 5.12, 2.25], "O44": [2.63, 1.54, 3.88], "O45": [8.59, 0.45, 9.8], "O46": [7.48, 9.78, 0.13], "O47": [3.98, 4.35, 7.9], "O48": [4.36, 6.35, 4.48], "O49": [6.58, 3.48, 4.19], "O50": [6.21, 7.43, 2.85], "O51": [7.31, 10.29, 3.91], "O52": [8.21, 5.63, 8.79], "O53": [10.8, 1.52, 9.41], "O54": [7.52, 6.92, 0.5], "O55": [7.28, 5.79, 4.95], "O56": [7.12, 2.6, 1.53], "O57": [4.32, 2.18, 9.01], "O58": [5.87, 4.69, 10.51], "O59": [2.36, 0.46, 9.53], "O60": [0.76, 3.68, 10.27], "O61": [2.21, 8.35, 9.6], "O62": [2.5, 11.21, 5.72], "O63": [3.27, 2.7, 5.91], "O64": [0.99, 5.91, 0.66], "O65": [4.84, 1.06, 6.47], "O66": [6.5, 8.06, 8.6], "O67": [8.31, 7.91, 4.08], "O68": [3.19, 10.23, 2.58], "O69": [10.83, 6.69, 7.71], "O70": [9.93, 1.3, 1.49], "O71": [3.46, 3.32, 0.24], "O72": [1.38, 2.49, 1.76], "O73": [0.21, 10.65, 8.16], "O74": [9.12, 9.87, 2.11], "O75": [4.37, 1.33, 1.89], "O76": [9.16, 8.94, 8.51], "O77": [7.44, 1.4, 5.53], "O78": [3.6, 6.52, 1.88], "O79": [3.47, 8.83, 5.09], "O80": [0.75, 3.29, 4.92], "O81": [4.76, 11.59, 4.2], "O82": [8.56, 10.22, 5.97], "O83": [10.22, 3.71, 2.81], "O84": [2.68, 4.52, 3.42], "O85": [9.56, 3.7, 8.35], "O86": [0.22, 10.55, 10.66], "O87": [1.2, 8.28, 1.44], "O88": [1.98, 7.05, 3.89], "O89": [0.59, 10.74, 3.11], "O90": [9.6, 1.49, 7.09], "Si91": [9.81, 7.2, 3.74], "Si92": [3.15, 6.04, 3.4], "Si93": [1.84, 3.57, 6.14], "Si94": [4.4, 7.53, 5.61], "Si95": [0.8, 0.15, 9.53], "Si96": [2.78, 9.71, 6.39], "Si97": [9.0, 1.84, 5.51], "Si98": [4.45, 11.24, 2.57], "Si99": [10.89, 7.21, 0.93], "Si100": [6.84, 7.2, 4.36], "Si101": [6.62, 3.7, 2.58], "Si102": [10.59, 2.44, 8.05], "Si103": [8.58, 5.79, 1.21], "Si104": [3.05, 5.69, 7.61], "Si105": [5.96, 10.59, 0.13], "Si106": [7.14, 1.05, 9.25], "Si107": [7.87, 4.06, 8.36], "Si108": [10.3, 4.21, 4.35], "Si109": [3.53, 1.07, 5.26], "Si110": [7.45, 4.24, 5.35], "C111": [2.8, 0.1, 7.69]}}, "gap_in_hse06_ev": 4.63, "gap_in_r2scan_ev": 3.72, "levels": [{"charges": "+3/+2", "above_valence_edge_in_hse06_ev": 0.59, "below_conduction_edge_in_hse06_ev": 4.05, "above_valence_edge_in_r2scan_ev": 0.07}, {"charges": "+2/+1", "above_valence_edge_in_hse06_ev": 3.03, "below_conduction_edge_in_hse06_ev": 1.61, "above_valence_edge_in_r2scan_ev": 2.36}, {"charges": "+1/0", "above_valence_edge_in_hse06_ev": 1.54, "below_conduction_edge_in_hse06_ev": 3.09, "above_valence_edge_in_r2scan_ev": 0.93}, {"charges": "0/−1", "above_valence_edge_in_hse06_ev": 2.84, "below_conduction_edge_in_hse06_ev": 1.79, "above_valence_edge_in_r2scan_ev": 2.11}, {"charges": "−1/−2", "above_valence_edge_in_hse06_ev": 2.03, "below_conduction_edge_in_hse06_ev": 2.6, "above_valence_edge_in_r2scan_ev": 1.47}, {"charges": "−2/−3", "above_valence_edge_in_hse06_ev": 4.8, "below_conduction_edge_in_hse06_ev": -0.17, "above_valence_edge_in_r2scan_ev": 3.82, "notes_on_hse06": ["Here it lies above the conduction edge, so charge −3 is at best metastable."]}, {"charges": "+2/0", "above_valence_edge_in_hse06_ev": 2.29, "below_conduction_edge_in_hse06_ev": 2.35, "above_valence_edge_in_r2scan_ev": 1.64}, {"charges": "0/−2", "above_valence_edge_in_hse06_ev": 2.44, "below_conduction_edge_in_hse06_ev": 2.2, "above_valence_edge_in_r2scan_ev": 1.79}], "vertical_levels": [{"from_charge": "+3", "to_charge": "+2", "above_valence_edge_in_hse06_ev": 2.03, "below_conduction_edge_in_hse06_ev": 2.6}, {"from_charge": "+2", "to_charge": "+3", "above_valence_edge_in_hse06_ev": -0.74, "below_conduction_edge_in_hse06_ev": 5.38, "notes_on_hse06": ["Here it lies within the valence band."]}, {"from_charge": "+2", "to_charge": "+1", "above_valence_edge_in_hse06_ev": 3.88, "below_conduction_edge_in_hse06_ev": 0.76}, {"from_charge": "+1", "to_charge": "+2", "above_valence_edge_in_hse06_ev": 2.12, "below_conduction_edge_in_hse06_ev": 2.52}, {"from_charge": "+1", "to_charge": "0", "above_valence_edge_in_hse06_ev": 4.38, "below_conduction_edge_in_hse06_ev": 0.25}, {"from_charge": "0", "to_charge": "+1", "above_valence_edge_in_hse06_ev": -0.31, "below_conduction_edge_in_hse06_ev": 4.95, "notes_on_hse06": ["Here it lies within the valence band."]}, {"from_charge": "0", "to_charge": "−1", "above_valence_edge_in_hse06_ev": 4.19, "below_conduction_edge_in_hse06_ev": 0.45}, {"from_charge": "−1", "to_charge": "0", "above_valence_edge_in_hse06_ev": 0.82, "below_conduction_edge_in_hse06_ev": 3.81}, {"from_charge": "−1", "to_charge": "−2", "above_valence_edge_in_hse06_ev": 3.86, "below_conduction_edge_in_hse06_ev": 0.77}, {"from_charge": "−2", "to_charge": "−1", "above_valence_edge_in_hse06_ev": 0.85, "below_conduction_edge_in_hse06_ev": 3.79}, {"from_charge": "−3", "to_charge": "−2", "above_valence_edge_in_hse06_ev": 0.79, "below_conduction_edge_in_hse06_ev": 3.85}], "u_by_charge_in_hse06_ev": {"+2": 2.44, "+1": -1.49, "0": 1.3, "−1": -0.81, "−2": 2.77}, "states_in_hse06": [{"charge": "+3", "unpaired_electrons": 1, "carriers": "on or beside the defect", "lowest_of_the_charges_tried_at_fermi_levels": "below 0.59 eV", "formation_energy_in_r2scan_ev": -0.15, "correction_included_in_hse06_ev": 1.36, "bonds_of_the_added_C": "N at 1.25, N at 1.33, Hf at 2.35 Å", "atoms_with_most_spin": [{"atom": "C111", "spin": 0.42}, {"atom": "N24", "spin": 0.17, "from_the_added_atom_angstrom": 1.3, "bonds": "C at 1.33, Si at 1.77, Hf at 2.23, Hf at 2.34 Å"}, {"atom": "N34", "spin": 0.17, "from_the_added_atom_angstrom": 1.2, "bonds": "C at 1.25, Si at 1.76, Hf at 2.26 Å"}], "unpaired_electrons_tried_in_either_method": [1], "starts": {"HSE06": 1, "r²SCAN": 15}, "largest_force_ev_per_angstrom": 0.024, "relaxed_positions_of_atoms_that_moved_over_0.15_angstrom": {"Hf1": [5.55, 6.07, 1.25], "Hf4": [1.6, 8.98, 3.14], "Hf7": [5.18, 2.74, 7.32], "Hf9": [5.94, 3.15, 0.1], "Hf14": [3.83, 0.82, 10.48], "Hf16": [6.53, 11.14, 5.54], "Hf18": [4.52, 8.04, 8.93], "N24": [4.65, 10.01, 9.96], "N28": [6.93, 11.49, 7.66], "N34": [3.86, 9.85, 7.76], "N36": [5.67, 10.26, 1.64], "O42": [4.49, 7.09, 10.7], "O53": [10.55, 1.58, 9.34], "O56": [7.26, 2.69, 1.59], "O57": [4.18, 2.02, 8.89], "O58": [5.95, 4.92, 10.54], "O59": [2.02, 0.73, 9.81], "O65": [4.92, 1.04, 6.23], "O66": [6.41, 8.16, 8.74], "O68": [3.25, 9.87, 2.64], "O70": [10.06, 1.39, 1.45], "O71": [3.7, 2.94, 0.18], "O72": [1.47, 2.62, 1.76], "O75": [3.99, 0.91, 1.67], "O77": [7.49, 1.42, 5.33], "O79": [3.67, 8.87, 5.33], "O81": [4.76, 11.51, 4.03], "O86": [0.05, 10.52, 10.59], "Si95": [0.55, 0.22, 9.53], "Si98": [4.41, 10.96, 2.52], "C111": [4.21, -0.88, 8.9]}}, {"charge": "+2", "unpaired_electrons": 0, "carriers": "on or beside the defect", "lowest_of_the_charges_tried_at_fermi_levels": "above 0.59 eV and below 2.29 eV", "formation_energy_in_r2scan_ev": -0.09, "correction_included_in_hse06_ev": 0.66, "bonds_of_the_added_C": "N at 1.29, N at 1.40, Hf at 2.14 Å", "unpaired_electrons_tried_in_either_method": [0, 2], "starts": {"HSE06": 1, "r²SCAN": 27}, "largest_force_ev_per_angstrom": 0.016, "relaxed_positions_of_atoms_that_moved_over_0.15_angstrom": {"Hf1": [5.54, 6.06, 1.22], "Hf4": [1.62, 8.96, 3.17], "Hf7": [5.16, 2.75, 7.31], "Hf9": [5.9, 3.11, 0.09], "Hf14": [3.82, 0.72, 10.4], "Hf16": [6.54, 11.14, 5.56], "Hf18": [4.61, 8.08, 8.89], "N24": [4.65, 10.01, 9.95], "N28": [6.98, 11.54, 7.64], "N34": [3.87, 9.77, 7.76], "N36": [5.69, 10.27, 1.64], "N38": [4.07, 6.92, 7.25], "O42": [4.5, 7.1, 10.67], "O45": [8.48, 0.35, 9.79], "O53": [10.43, 1.62, 9.3], "O56": [7.24, 2.68, 1.6], "O57": [4.23, 2.0, 8.88], "O58": [5.94, 4.9, 10.54], "O59": [1.93, 1.12, 9.89], "O65": [4.92, 1.06, 6.21], "O68": [3.26, 9.84, 2.62], "O71": [3.7, 2.96, 0.17], "O72": [1.45, 2.62, 1.76], "O75": [3.95, 0.88, 1.64], "O77": [7.48, 1.42, 5.28], "O79": [3.6, 8.83, 5.32], "O81": [4.75, 11.51, 4.02], "O85": [9.51, 3.84, 8.23], "Si95": [0.57, 0.36, 9.55], "Si98": [4.4, 10.95, 2.5], "Si102": [10.48, 2.53, 7.94], "C111": [3.96, -0.85, 8.94]}}, {"charge": "+1", "unpaired_electrons": 1, "carriers": "on or beside the defect", "formation_energy_in_r2scan_ev": 2.27, "correction_included_in_hse06_ev": 0.18, "bonds_of_the_added_C": "N at 1.34, N at 1.47, Hf at 2.06 Å", "atoms_with_most_spin": [{"atom": "C111", "spin": 0.35}, {"atom": "Hf14", "spin": 0.23, "from_the_added_atom_angstrom": 2.1, "bonds": "O at 2.03, O at 2.05, C at 2.06, O at 2.21, N at 2.24, N at 2.26, O at 2.38 Å"}], "unpaired_electrons_tried_in_either_method": [1], "starts": {"HSE06": 2, "r²SCAN": 15}, "largest_force_ev_per_angstrom": 0.014, "relaxed_positions_of_atoms_that_moved_over_0.15_angstrom": {"Hf9": [5.83, 3.05, 0.07], "Hf14": [3.82, 0.68, 10.36], "Hf18": [4.63, 8.13, 8.88], "N28": [6.99, 11.51, 7.64], "N34": [3.92, 9.79, 7.74], "N36": [5.72, 10.27, 1.66], "O45": [8.48, 0.33, 9.79], "O53": [10.42, 1.63, 9.31], "O58": [5.94, 4.84, 10.52], "O59": [1.93, 1.19, 9.83], "O65": [4.93, 1.08, 6.23], "O68": [3.27, 9.88, 2.6], "O71": [3.62, 3.02, 0.2], "O75": [4.01, 0.92, 1.65], "O77": [7.48, 1.4, 5.29], "O79": [3.57, 8.82, 5.29], "O81": [4.76, 11.5, 4.04], "O85": [9.51, 3.84, 8.23], "Si95": [0.59, 0.39, 9.54], "Si98": [4.43, 10.97, 2.5], "Si102": [10.47, 2.53, 7.95], "Si105": [6.05, 10.53, 0.01], "C111": [4.02, -0.79, 8.93]}}, {"charge": "0", "unpaired_electrons": 0, "carriers": "on or beside the defect", "lowest_of_the_charges_tried_at_fermi_levels": "above 2.29 eV and below 2.44 eV", "formation_energy_in_r2scan_ev": 3.2, "bonds_of_the_added_C": "N at 1.28, Si at 1.88, Hf at 2.21 Å", "unpaired_electrons_tried_in_either_method": [0, 2], "starts": {"HSE06": 1, "r²SCAN": 32}, "largest_force_ev_per_angstrom": 0.041, "relaxed_positions_of_atoms_that_moved_over_0.15_angstrom": {"Hf3": [9.49, 10.29, 3.94], "Hf4": [1.6, 9.12, 3.19], "Hf5": [1.2, 0.84, 3.43], "Hf7": [5.3, 3.03, 7.46], "Hf13": [0.75, 6.86, 5.97], "Hf14": [4.03, 0.28, 9.05], "Hf16": [6.64, 11.37, 5.45], "Hf18": [4.65, 8.1, 9.0], "Hf20": [7.02, 9.17, 2.19], "N24": [4.65, 9.88, 9.81], "N26": [2.09, 5.36, 6.4], "N28": [6.92, 11.54, 7.55], "N29": [9.2, 3.55, 5.25], "N34": [3.22, 10.68, 7.16], "N36": [5.45, 10.34, 1.65], "N37": [10.33, 0.9, 4.39], "N38": [3.98, 7.16, 7.27], "N39": [10.7, 8.58, 4.16], "N40": [1.34, 8.6, 6.81], "O44": [2.96, 1.79, 4.02], "O45": [8.49, 0.32, 9.66], "O46": [7.33, 9.76, 0.07], "O47": [4.07, 4.52, 8.02], "O49": [6.76, 3.46, 4.18], "O57": [4.31, 2.34, 9.14], "O59": [2.23, 0.59, 9.78], "O62": [1.74, 10.56, 4.85], "O63": [3.42, 2.96, 6.06], "O65": [5.48, 1.84, 5.81], "O68": [2.88, 10.7, 2.53], "O70": [9.62, 1.41, 1.17], "O71": [3.41, 3.45, 0.34], "O72": [1.37, 2.25, 1.97], "O74": [8.91, 9.82, 1.99], "O77": [7.88, 1.36, 5.07], "O79": [3.6, 8.88, 5.24], "O80": [0.87, 3.45, 4.99], "O82": [8.63, 10.29, 5.83], "O83": [10.28, 3.95, 2.78], "O84": [2.57, 4.67, 3.36], "O86": [0.1, 10.47, 10.56], "O88": [1.98, 7.2, 3.95], "O89": [0.31, 10.58, 2.57], "O90": [9.76, 1.49, 6.97], "Si93": [1.91, 3.68, 6.23], "Si96": [2.35, 9.65, 6.05], "Si97": [9.37, 1.85, 5.35], "Si105": [5.84, 10.57, -0.01], "Si108": [10.43, 4.28, 4.34], "Si109": [3.96, 1.46, 5.28], "Si110": [7.61, 4.2, 5.35], "C111": [3.67, 0.49, 6.87]}}, {"charge": "−1", "unpaired_electrons": 1, "carriers": "on or beside the defect", "formation_energy_in_r2scan_ev": 5.3, "correction_included_in_hse06_ev": 0.01, "bonds_of_the_added_C": "N at 1.41, Si at 1.82, Si at 1.94 Å", "atoms_with_most_spin": [{"atom": "C111", "spin": 0.51}, {"atom": "N34", "spin": 0.23, "from_the_added_atom_angstrom": 1.4, "bonds": "C at 1.41, Hf at 2.08, Hf at 2.35 Å"}], "other_minima": [{"uncorrected_energy_over_this_in_hse06_ev": 0.07, "unpaired_electrons": 1}], "unpaired_electrons_tried_in_either_method": [1, 3], "starts": {"HSE06": 2, "r²SCAN": 30}, "largest_force_ev_per_angstrom": 0.013, "relaxed_positions_of_atoms_that_moved_over_0.15_angstrom": {"Hf2": [10.64, 3.27, 1.03], "Hf3": [9.34, 10.26, 4.04], "Hf4": [1.57, 9.1, 3.16], "Hf5": [1.05, 0.87, 3.48], "Hf7": [5.36, 3.11, 7.5], "Hf12": [9.75, 11.07, 0.65], "Hf14": [4.38, 0.16, 8.82], "Hf20": [6.99, 9.15, 2.23], "N21": [7.11, 2.74, 9.23], "N24": [4.54, 9.9, 9.89], "N28": [7.05, 11.51, 7.81], "N33": [7.11, 4.06, 7.0], "N34": [4.59, 10.44, 6.94], "N36": [5.45, 10.32, 1.72], "N37": [10.1, 0.89, 4.33], "N38": [3.89, 7.18, 7.16], "N39": [10.63, 8.58, 4.08], "N40": [1.31, 8.66, 6.75], "O44": [2.88, 1.66, 4.1], "O45": [8.63, 0.24, 9.93], "O46": [7.1, 9.39, 0.05], "O47": [4.06, 4.54, 7.99], "O48": [4.19, 6.4, 4.48], "O53": [10.81, 1.45, 9.27], "O54": [7.49, 6.77, 0.5], "O58": [5.72, 4.6, 10.54], "O59": [2.44, 0.56, 9.36], "O62": [1.4, 10.58, 4.74], "O63": [3.38, 2.85, 6.09], "O65": [5.31, 1.56, 6.23], "O66": [6.52, 7.93, 8.46], "O68": [2.9, 10.63, 2.6], "O70": [9.76, 1.54, 1.25], "O72": [1.4, 2.24, 2.0], "O73": [0.31, 10.62, 8.03], "O74": [8.82, 9.93, 2.0], "O77": [7.67, 1.29, 5.36], "O79": [3.28, 8.84, 4.99], "O80": [0.8, 3.41, 5.02], "O83": [10.35, 4.04, 2.8], "O84": [2.57, 4.61, 3.34], "O86": [0.42, 10.52, 10.49], "O88": [1.84, 7.1, 3.76], "O89": [0.28, 10.66, 2.37], "O90": [9.77, 1.51, 6.96], "Si94": [4.26, 7.63, 5.57], "Si95": [0.92, 0.15, 9.38], "Si96": [2.21, 9.82, 5.95], "Si97": [9.17, 1.82, 5.37], "Si105": [5.8, 10.47, 0.05], "Si106": [7.26, 1.02, 9.37], "Si107": [7.98, 4.06, 8.48], "Si109": [3.85, 1.25, 5.42], "C111": [3.44, -0.26, 6.56]}}, {"charge": "−2", "unpaired_electrons": 0, "carriers": "on or beside the defect", "lowest_of_the_charges_tried_at_fermi_levels": "above 2.44 eV", "formation_energy_in_r2scan_ev": 6.77, "correction_included_in_hse06_ev": 0.23, "bonds_of_the_added_C": "N at 1.53, Si at 1.78, Si at 1.81, Hf at 2.21 Å", "other_minima": [{"uncorrected_energy_over_this_in_hse06_ev": 0.56, "unpaired_electrons": 0}], "unpaired_electrons_tried_in_either_method": [0, 2], "starts": {"HSE06": 2, "r²SCAN": 45}, "largest_force_ev_per_angstrom": 0.039, "relaxed_positions_of_atoms_that_moved_over_0.15_angstrom": {"Hf1": [5.54, 6.08, 0.97], "Hf2": [10.71, 3.27, 1.08], "Hf3": [9.36, 10.26, 4.06], "Hf4": [1.5, 9.04, 3.3], "Hf5": [1.11, 0.85, 3.68], "Hf7": [5.04, 3.25, 7.04], "Hf8": [9.12, 10.86, 7.85], "Hf9": [5.85, 2.96, 0.07], "Hf11": [2.61, 7.13, -0.08], "Hf12": [9.83, 11.13, 0.77], "Hf13": [0.48, 6.86, 6.05], "Hf14": [4.38, 0.24, 8.74], "Hf16": [6.59, 10.99, 5.9], "Hf17": [3.36, 3.1, 2.16], "Hf18": [4.78, 8.47, 8.64], "Hf20": [6.94, 9.22, 2.26], "N21": [7.42, 2.71, 9.48], "N22": [5.13, 4.29, 2.0], "N23": [2.11, 5.69, 9.26], "N24": [4.44, 10.03, 9.93], "N26": [1.92, 5.5, 6.42], "N28": [7.17, 11.53, 7.89], "N31": [1.39, 3.02, 7.57], "N33": [7.02, 3.95, 7.02], "N34": [4.78, 10.12, 7.14], "N35": [10.03, 5.9, 4.71], "N36": [5.34, 10.39, 1.79], "N37": [10.05, 0.9, 4.35], "N38": [3.91, 7.19, 7.2], "N39": [10.56, 8.51, 4.19], "N40": [1.2, 8.54, 6.85], "O41": [5.77, 8.01, 5.31], "O42": [4.52, 7.13, 10.4], "O43": [7.6, 5.06, 2.37], "O44": [2.66, 1.36, 4.85], "O45": [8.69, 0.13, 10.05], "O46": [6.94, 9.42, 0.15], "O47": [3.93, 4.62, 8.08], "O48": [4.11, 6.36, 4.46], "O50": [6.08, 7.34, 2.78], "O53": [10.75, 1.51, 9.18], "O54": [7.55, 6.77, 0.5], "O55": [7.11, 5.76, 5.05], "O56": [7.04, 2.6, 1.68], "O57": [4.53, 2.37, 8.75], "O59": [2.44, 0.97, 9.4], "O60": [0.92, 3.58, 10.36], "O61": [2.12, 8.49, 9.64], "O62": [1.31, 10.45, 4.95], "O63": [3.5, 3.5, 5.82], "O65": [5.08, 1.34, 6.33], "O66": [6.63, 8.03, 8.44], "O67": [8.13, 7.82, 4.0], "O68": [2.77, 10.69, 2.76], "O69": [10.59, 6.63, 7.84], "O70": [9.74, 1.6, 1.32], "O71": [3.65, 3.11, 0.19], "O72": [1.49, 2.21, 2.17], "O73": [0.41, 10.61, 8.25], "O74": [8.79, 9.92, 2.02], "O75": [4.35, 1.47, 2.55], "O77": [7.57, 1.29, 5.43], "O79": [3.15, 8.72, 5.02], "O80": [0.78, 3.53, 5.01], "O81": [4.76, 11.12, 4.39], "O83": [10.34, 4.06, 2.8], "O84": [2.57, 4.59, 3.19], "O85": [9.69, 3.76, 8.26], "O86": [0.61, 10.88, 10.74], "O88": [1.75, 7.04, 3.66], "O89": [0.21, 10.63, 2.58], "O90": [9.77, 1.54, 6.91], "Si91": [9.65, 7.19, 3.71], "Si92": [3.01, 6.11, 3.27], "Si93": [1.93, 3.83, 6.14], "Si94": [4.19, 7.56, 5.57], "Si95": [0.99, 0.32, 9.48], "Si96": [2.17, 9.66, 6.1], "Si97": [9.08, 1.8, 5.37], "Si98": [4.3, 11.23, 2.79], "Si100": [6.69, 7.11, 4.31], "Si102": [10.7, 2.5, 7.9], "Si104": [2.94, 5.9, 7.74], "Si105": [5.69, 10.55, 0.11], "Si106": [7.35, 1.0, 9.49], "Si107": [7.97, 3.99, 8.48], "Si109": [3.8, 0.56, 5.62], "C111": [3.42, -0.62, 6.94]}}, {"charge": "−3", "unpaired_electrons": 1, "carriers": "on or beside the defect", "formation_energy_in_r2scan_ev": 10.6, "correction_included_in_hse06_ev": 0.84, "bonds_of_the_added_C": "Si at 1.78, Hf at 2.10, Hf at 2.20 Å", "atoms_with_most_spin": [{"atom": "C111", "spin": 0.73}], "other_minima": [{"uncorrected_energy_over_this_in_hse06_ev": 0.06, "unpaired_electrons": 1}], "unpaired_electrons_tried_in_either_method": [1], "starts": {"HSE06": 2, "r²SCAN": 39}, "largest_force_ev_per_angstrom": 0.036, "relaxed_positions_of_atoms_that_moved_over_0.15_angstrom": {"Hf3": [9.41, 10.21, 4.26], "Hf4": [1.58, 9.07, 3.18], "Hf5": [0.43, 1.37, 3.29], "Hf6": [0.48, 8.37, 8.59], "Hf7": [5.55, 2.64, 7.49], "Hf8": [9.0, 10.34, 8.02], "Hf10": [8.28, 7.56, 9.4], "Hf11": [2.71, 6.78, -0.16], "Hf12": [9.44, 10.85, 0.44], "Hf15": [10.8, 5.23, 9.39], "Hf16": [6.36, 11.15, 5.79], "Hf19": [2.63, 3.23, 9.29], "Hf20": [7.11, 9.28, 2.34], "N23": [2.38, 5.4, 9.12], "N27": [10.43, 7.09, 10.18], "N28": [6.46, 11.69, 7.88], "N30": [6.02, 0.76, 10.6], "N36": [5.53, 10.42, 1.9], "N37": [9.75, 0.91, 4.53], "N38": [4.15, 6.89, 7.21], "N40": [1.52, 8.59, 6.76], "O44": [2.48, 1.43, 3.81], "O46": [7.34, 9.88, 0.36], "O47": [4.05, 4.1, 7.76], "O57": [4.47, 2.2, 9.14], "O59": [2.39, 0.83, 9.39], "O61": [2.31, 8.2, 9.59], "O63": [3.04, 2.6, 5.78], "O64": [1.19, 5.88, 0.85], "O65": [4.65, 1.07, 6.48], "O66": [6.61, 8.29, 8.73], "O68": [3.04, 10.27, 2.63], "O69": [11.01, 6.42, 7.64], "O73": [-1.52, 9.36, 9.95], "O76": [9.25, 8.33, 7.75], "O77": [7.28, 1.52, 5.65], "O82": [8.35, 10.37, 6.13], "O86": [0.47, 10.9, 10.84], "O87": [1.04, 8.36, 1.42], "O89": [0.44, 10.74, 3.21], "Si98": [4.3, 11.27, 2.63], "Si104": [3.2, 5.52, 7.56], "Si105": [5.86, 10.65, 0.26], "Si109": [3.37, 1.04, 5.25], "C111": [0.25, -0.83, 8.25]}}]}